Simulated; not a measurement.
{"formula": "V6MnRu5", "space_group": "Immm", "property": "plasma frequency and Fermi velocity", "method": {"name": "r²SCAN", "program": "The DFT code and BoltzTraP2 26.3.1", "known_error": "In our tests on 28 metals, its plasma frequencies missed the measured ones by 13% in the median and were mostly too high, most of all in the magnets Fe and FeSn, at 1.7 and 2.6 times the measured."}, "notes": ["BoltzTraP2 interpolated the bands from 4232 irreducible k-points. The sums over the Fermi surface are at 300 K, without spin–orbit coupling. The plasma frequency is Drude's, unscreened. All electrons are taken to have one mean free path λ, which isn't calculated. Correlations that make electrons heavier are left out.", "These are the figures of the magnetic order that is given, and can change much with that order.", "The remaining notes are on the crystal's structure and ground state.", "r²SCAN can give a metal moments that are too large, or that the real one lacks, and can choose the wrong order."], "structure": {"cell": {"a": 4.211, "b": 5.983, "c": 12.688}, "sites": [["V", "4g", 0, 0.2439, 0], ["V", "8l", 0, 0.2539, 0.3375], ["Mn", "2b", 0, 0.5, 0.5], ["Ru", "2c", 0.5, 0.5, 0], ["Ru", "4i", 0, 0, 0.1694], ["Ru", "4j", 0.5, 0, 0.3317]], "relaxed_in": "r²SCAN", "starting_structure": "a calculated one from the Alexandria database"}, "values": {"plasma_frequency_eV": 4.34, "rms_fermi_velocity_1e5_m_per_s": 3.21, "resistivity_times_mean_free_path_1e-16_ohm_m2": 9.41, "lowest_plasma_frequency_eV": 4.16, "highest_plasma_frequency_eV": 4.56, "resistivity_times_mean_free_path_along_best_axis_1e-16_ohm_m2": 8.39, "resistivity_times_mean_free_path_along_worst_axis_1e-16_ohm_m2": 10.8, "spin_polarisation_of_current_percent": 20}, "ground_state": {"method": "r²SCAN", "program": "dft", "energy_above_hull_meV_per_atom": 59, "magnetic_order": "ferrimagnetic"}, "notes_on_the_results": {"notes": ["The plasma frequency is 4.56 eV along b, 4.28 along a and 4.16 along c, with a root mean square of 4.34.", "The resistivity times λ is 8.39 × 10⁻¹⁶ Ω m² along b, 9.32 along a and 10.8 along c, with a harmonic mean of 9.41.", "The mean plasma frequency is 3.37 eV for the majority spin and 2.74 eV for the minority spin, which add in squares. In these sums the two spins have 0.70 and 0.23 states per eV and atom, with root-mean-square velocities of 2.86 and 4.11 × 10⁵ m/s. With one relaxation time, the current's spin polarisation is 20%, in favour of the majority spin."]}, "run_times": {"this_property": ["r²SCAN single point with band energies, 22 runs (12 atoms, 540 k-points, spin-polarised): from 28 s (bands at 93 k-points) to 51 s (bands at 320 k-points) on 16 vCPUs (AMD EPYC), summing to 15 min.", "BoltzTraP2, band interpolation and Boltzmann transport, 4 runs (12 atoms): from 6 s (21 bands, 93 irreducible k-points) to 23 s (22 bands, 1,513 irreducible k-points) on 4 vCPUs (AMD EPYC), summing to 44 s.", "BoltzTraP2, band interpolation and Boltzmann transport (12 atoms, 22 bands, 4,232 irreducible k-points): 70 s on 32 vCPUs (AMD EPYC).", "Together these used 4.6 vCPU-hours."]}}